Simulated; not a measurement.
{"material": "amorphous Hf₃₉Zr₂₇La₂₆Al₈ oxynitride with 42% N", "family": "amorphous high-κ oxides", "design": {"base": "Hf", "second": "Al", "second_percent": 8, "third": "La", "third_percent": 26, "fourth": "Zr", "fourth_percent": 27, "nitrogen": 42}, "nominal_atomic_percent": {"Al": 3.18, "Hf": 15.52, "La": 10.35, "N": 25.28, "O": 34.91, "Zr": 10.75}, "method": "One cell of this glass, which learned potentials quenched from the melt and DFT then relaxed. One cell's values scatter about the glass's. Springs kept the hot anions from pairing. So fast a quench leaves more disorder than a real glass has, and the composition may really crystallise or unmix. VASP then calculated the cells in r²SCAN+rVV10 at one k-point, without spin. A cell counts as relaxed if no force is over 0.15 eV/Å. A learned potential proposes how the ions follow a strain or a field, and directions in which it slides are pinned. That can leave one cell's modulus a fifth too high. The moduli are Voigt's averages, an upper bound. Neighbours are counted within 1.32 times the cation's usual distance to its three nearest anions, and their means are over the cations. The mean bond length averages each kind of bond's median. The formation energy is from the elements' crystals and molecules, whose runs had their own cutoff and k-meshes, with no correction. The electrons' responses are plain r²SCAN's. The spectrum is of independent electrons on a finer mesh, with the empty bands raised by HSE06's shift. Tauc's line is fitted where α is 30,000 to 200,000 per cm, and no gap is given where it ends well below the cells' lowest transitions. The index is at 633 nm, from ε∞ in a finite field, with that spectrum's dispersion.", "check_against_measurements": {"summary": "Against measurements on dense films and bulk glasses of oxides and oxynitrides, this method's mean error, and its root-mean-square error in a change, were: density 1% low and 5% (45 cases); Young's modulus 18% low and 21% (29 cases); index 1% high and 3% (34 cases); dielectric constant κ 3% low and 37% (76 cases); Tauc gap 13% low and 23% (31 cases, and 1 with no value). Over amorphous materials of all sorts, they were 1% high and 2% for 50 bond lengths, and 1% high and 13% for 53 coordination numbers. No formation energy or thermal conductivity was compared.", "properties": {"density": {"bar": "met", "least_change_taken_as_resolved": "12%"}, "Young's modulus": {"bar": "missed, with an error in a change of 21% (23% among films), against a bar of 11% and 64% for predicting no change", "least_change_taken_as_resolved": "26%"}, "refractive index": {"bar": "missed, with an error in a change of 4.1% among films, against a bar of 3.5% and 19% for predicting no change", "least_change_taken_as_resolved": "7%"}, "dielectric constant κ": {"bar": "missed, with an error in a change of 37% (45% among films), against a bar of 15% and 90% for predicting no change", "least_change_taken_as_resolved": "57%"}, "Tauc gap": {"bar": "missed, with an error in a change of 23%, against a bar of 9% and 39% for predicting no change", "least_change_taken_as_resolved": "26%"}, "mean bond length": {"bar": "missed, with an error in a change of 2.7% among films, against a bar of 2% and 22% for predicting no change", "least_change_taken_as_resolved": "4%"}, "mean coordination number": {"bar": "missed, with an error in a change of 13% (15% among films), against a bar of 10% and 69% for predicting no change", "least_change_taken_as_resolved": "17%"}}}, "atoms_in_the_cell": {"Al": 3, "Hf": 16, "La": 11, "N": 26, "O": 36, "Zr": 11}, "density_g_per_cm3": 7.044, "youngs_modulus_gpa": 114.658, "mean_coordination": 5.707, "mean_bond_length_angstrom": 2.236, "formation_energy_ev_per_atom": -2.774, "static_dielectric_constant": 22.632, "refractive_index": 2.358, "tauc_gap_ev": 3.494, "bulk_modulus_gpa": 104.245, "shear_modulus_gpa": 43.54, "electronic_dielectric_constant": 5.231, "hse06_gap_between_levels_at_gamma_ev": 3.318, "failures": [], "structure_from_the_learned_potential": {"cubic_cell_side_angstrom": 11.498, "positions_angstrom": {"Al": [[3.035, 3.738, 1.912], [0.836, 9.516, 2.027], [8.493, 5.923, 10.803]], "Hf": [[3.625, 3.878, 8.014], [6.619, 5.101, 2.035], [2.962, 3.206, 4.98], [8.277, 5.653, 4.651], [9.994, 8.733, 7.046], [3.676, 6.699, 6.097], [4.525, 2.109, 0.317], [0.233, 5.135, 0.457], [8.553, 0.091, 2.864], [3.304, 9.867, 11.206], [1.874, 10.249, 7.835], [3.104, 5.726, 10.432], [10.06, 10.866, 0.451], [5.837, 2.285, 3.204], [6.12, 3.633, 5.975], [6.004, 10.496, 1.542]], "La": [[9.238, 3.87, 7.442], [0.79, 5.829, 7.806], [3.37, 6.926, 2.24], [8.986, 2.505, 0.531], [0.155, 0.796, 4.237], [7.661, 9.74, 9.718], [11.47, 8.2, 10.374], [7.496, 0.181, 6.071], [8.644, 8.02, 1.94], [5.041, 1.128, 8.821], [1.159, 1.513, 11.029]], "N": [[5.499, 1.752, 5.189], [3.937, 3.616, 10.174], [6.717, 4.202, 4.023], [1.467, 10.446, 3.553], [3.013, 1.371, 4.023], [2.63, 2.057, 1.26], [5.354, 10.231, 5.566], [10.703, 9.104, 1.269], [4.182, 4.627, 6.034], [5.12, 0.788, 1.877], [7.972, 5.162, 9.147], [8.071, 10.79, 0.788], [1.132, 6.078, 10.215], [1.065, 0.535, 8.854], [7.057, 9.979, 3.224], [0.953, 3.165, 5.361], [4.941, 3.653, 1.778], [1.671, 10.625, 0.705], [5.838, 6.973, 1.774], [10.106, 5.174, 5.47], [2.72, 8.685, 6.612], [10.304, 0.768, 1.97], [7.816, 7.65, 11.012], [5.512, 7.499, 6.467], [3.313, 2.109, 6.952], [7.545, 4.557, 0.274]], "O": [[11.083, 8.652, 5.377], [5.798, 8.31, 9.0], [7.359, 5.271, 6.507], [3.146, 5.926, 8.209], [1.508, 3.65, 8.371], [9.97, 9.99, 10.053], [1.583, 6.395, 5.364], [2.268, 9.294, 9.602], [3.544, 7.572, 11.376], [10.679, 7.301, 8.272], [6.352, 2.112, 10.675], [8.176, 8.078, 7.716], [1.4, 7.948, 2.787], [11.447, 9.74, 7.988], [5.526, 9.617, 11.217], [4.024, 9.784, 1.829], [5.68, 3.476, 8.105], [11.492, 5.009, 2.454], [5.319, 5.959, 9.972], [2.638, 4.507, 3.441], [9.406, 0.12, 4.659], [4.011, 7.655, 4.29], [10.12, 6.21, 11.468], [7.697, 1.861, 2.609], [10.177, 1.015, 10.5], [7.736, 2.46, 6.67], [2.434, 5.048, 0.823], [3.755, 11.034, 7.723], [1.54, 0.09, 6.181], [9.113, 10.579, 7.47], [7.775, 7.584, 4.588], [6.351, 10.913, 8.116], [11.134, 3.38, 11.453], [8.477, 5.799, 2.648], [3.834, 0.346, 10.722], [10.542, 1.785, 7.477]], "Zr": [[1.474, 8.689, 4.783], [5.943, 8.54, 4.5], [10.542, 0.097, 8.679], [2.978, 0.143, 2.316], [6.842, 6.714, 8.046], [4.924, 9.326, 7.398], [6.292, 4.135, 10.088], [3.866, 0.393, 5.655], [1.162, 1.954, 7.304], [0.359, 4.967, 4.399], [5.79, 7.534, 11.237]]}}, "structure_relaxed_by_dft": {"cubic_cell_side_angstrom": 11.474, "positions_angstrom": {"Al": [[3.013, 3.729, 1.883], [0.836, 9.503, 2.034], [8.484, 5.915, 10.791]], "Hf": [[3.607, 3.87, 8.016], [6.596, 5.092, 2.051], [2.972, 3.211, 4.947], [8.256, 5.659, 4.65], [9.967, 8.7, 7.013], [3.673, 6.671, 6.112], [4.511, 2.101, 0.288], [0.215, 5.134, 0.453], [8.556, 0.092, 2.845], [3.308, 9.858, 11.183], [1.877, 10.221, 7.844], [3.09, 5.738, 10.409], [10.055, 10.849, 0.427], [5.808, 2.283, 3.207], [6.118, 3.625, 5.991], [5.992, 10.482, 1.545]], "La": [[9.237, 3.846, 7.415], [0.774, 5.841, 7.752], [3.351, 6.874, 2.268], [8.912, 2.485, 0.503], [0.146, 0.828, 4.224], [7.649, 9.697, 9.697], [0.017, 8.207, 10.363], [7.49, 0.172, 6.039], [8.649, 7.996, 1.925], [5.091, 1.123, 8.769], [1.111, 1.559, 10.997]], "N": [[5.489, 1.753, 5.191], [3.929, 3.612, 10.172], [6.704, 4.183, 4.023], [1.468, 10.433, 3.551], [3.01, 1.371, 4.006], [2.608, 2.045, 1.251], [5.326, 10.215, 5.544], [10.678, 9.093, 1.279], [4.174, 4.606, 6.045], [5.113, 0.797, 1.862], [7.966, 5.134, 9.145], [8.07, 10.761, 0.789], [1.116, 6.066, 10.179], [1.049, 0.527, 8.843], [7.053, 9.99, 3.234], [0.958, 3.16, 5.346], [4.916, 3.663, 1.775], [1.651, 10.599, 0.687], [5.819, 6.985, 1.818], [10.093, 5.172, 5.47], [2.729, 8.644, 6.642], [10.293, 0.799, 1.938], [7.785, 7.632, 11.018], [5.516, 7.472, 6.438], [3.314, 2.098, 6.942], [7.527, 4.561, 0.285]], "O": [[11.09, 8.585, 5.368], [5.773, 8.274, 8.984], [7.36, 5.25, 6.491], [3.141, 5.92, 8.201], [1.49, 3.635, 8.339], [9.958, 9.962, 10.023], [1.606, 6.373, 5.348], [2.265, 9.257, 9.598], [3.521, 7.565, 11.383], [10.665, 7.293, 8.267], [6.363, 2.107, 10.671], [8.173, 8.021, 7.729], [1.399, 7.931, 2.777], [11.419, 9.728, 7.937], [5.532, 9.6, 11.194], [4.019, 9.785, 1.824], [5.661, 3.487, 8.105], [11.474, 4.998, 2.443], [5.31, 5.95, 9.974], [2.63, 4.501, 3.414], [9.407, 0.118, 4.634], [3.958, 7.679, 4.303], [10.099, 6.244, 11.464], [7.668, 1.848, 2.599], [10.096, 1.023, 10.422], [7.69, 2.42, 6.742], [2.404, 5.026, 0.797], [3.762, 11.002, 7.725], [1.588, 0.066, 6.169], [9.068, 10.53, 7.438], [7.771, 7.595, 4.6], [6.361, 10.873, 8.084], [11.059, 3.395, 11.396], [8.457, 5.788, 2.649], [3.855, 0.35, 10.688], [10.523, 1.741, 7.379]], "Zr": [[1.514, 8.678, 4.78], [5.923, 8.532, 4.464], [10.501, 0.089, 8.625], [2.954, 0.153, 2.305], [6.822, 6.68, 8.044], [4.913, 9.296, 7.377], [6.278, 4.122, 10.085], [3.847, 0.389, 5.649], [1.177, 1.931, 7.278], [0.365, 4.968, 4.387], [5.767, 7.521, 11.237]]}}, "run_times": ["melt and quench on the learned potential PET-MAD-S 1.6 (with VASP's single points, to correct its pressure), 6 runs (98 to 103 atoms): 4,350 to 6,603 s each on 4 vCPUs (Intel Xeon).", "r²SCAN+rVV10 relaxation in VASP, 6 runs (98 to 103 atoms): 474 to 2,722 s each on 16 vCPUs (AMD EPYC, Intel Xeon).", "r²SCAN response to a field in VASP, 4 runs (98 to 103 atoms): 1,907 to 5,907 s each on 16 vCPUs (AMD EPYC, Intel Xeon).", "r²SCAN+rVV10 force constants in VASP, 4 runs (98 to 103 atoms): 946 to 1,262 s each on 16 vCPUs (AMD EPYC).", "r²SCAN+rVV10 elastic constants in VASP, 6 runs (98 to 103 atoms): 1,234 to 2,024 s each on 16 vCPUs (AMD EPYC, Intel Xeon).", "HSE06 levels in VASP, 4 runs (98 to 103 atoms): 309 to 565 s each on 16 vCPUs (AMD EPYC, Intel Xeon).", "r²SCAN optical spectrum in VASP, 4 runs (98 to 103 atoms): 850 to 1,733 s each on 16 vCPUs (AMD EPYC)."]}